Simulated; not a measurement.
{"formula": "ZnInGaO4", "space_group": "R3m", "property": "point defect", "of": {"defect": "Ti on Zn's site"}, "method": {"name": "r²SCAN supercell at one k-point, searched from several starting structures in PBEsol, corrected for its size, and set against HSE06's band edges, with the energies of the states that are stable or nearly so from a larger supercell of 175 atoms", "program": "VASP 6.6.1, with our DFT code for the band edges and the permittivity, and pydefect 0.10.1 for the correction", "known_error": "Twenty-nine levels of Ti to Cu, nearly all in tetrahedral semiconductors, were 0.2 eV from measured ones on average, but both in gaps of over 3.5 eV were 0.8 too high; formation energies were 0.5 eV off for Schottky and Frenkel pairs, nearly all in halides, and a like calculation of neutral oxygen vacancies was 0.8 eV off; those tests had no larger supercell. This method failed a later check on 3d metals on a host atom's site, though it would have passed without the cases in Ge. It missed 8 of 35 measured levels, and we allowed at most a fifth. With each missed one put at a band edge, it was off by 19% of the gap on average, and a guess of mid-gap by 23%. That leaves out 10 more, which it hadn't been run for. Of the 19 in hosts other than Ge it missed 1, and was off by 10%, against that guess's 24%."}, "notes": ["Charges from +2 to 0 were calculated, in a supercell of 63 atoms whose images lie 9.9 Å apart. There, at one mean-value k-point, away from Γ, VASP relaxed eleven defect structures with PBEsol, and then, with r²SCAN, the best at each charge that the defect held. A relaxation stops, often at its first step in the second functional, once it is predicted to gain under 4 meV more in the first or 8 meV in the second, and that gain is counted. One that runs out of steps may have up to 50 meV left. The size correction (after Kumagai and Oba) uses a static permittivity of 9.4 to 13.0 by axis.", "Each charge's spin was chosen at a k-point that splits degenerate levels, and in PBEsol unless another came close there, so a higher one may be the true one. Only the nearest neighbours are listed, so longer bonds may be left out. HSE06 often makes so wide a gap too narrow, by a few tenths of an eV or, in the widest, by over 2 eV, so levels may lie further from one edge or both than is given, and one just inside the true gap may be missed. The edges' error also passes into the formation energies of charged states, and of those with a shallow or localised carrier.", "The remaining notes are on the crystal's structure and ground state.", "The gap of an oxide of Zn, Cd, In or tetravalent Sn in r²SCAN is often half the real one."], "caution": "Some of these results are doubtful; see the notes after them.", "structure": {"cell": {"a": 3.311, "c": 25.764}, "sites": [["Zn", "3a", 0, 0, 0], ["In", "3a", 0, 0, 0.2157], ["Ga", "3a", 0, 0, 0.4316], ["O", "3a", 0, 0, 0.0977], ["O", "3a", 0, 0, 0.3553], ["O", "3a", 0, 0, 0.5074], ["O", "3a", 0, 0, 0.9235]], "relaxed_in": "r²SCAN", "starting_structure": "a calculated one from the Materials Project"}, "values": {"host_band_gap_eV": 3.01, "stable_charges": [2, 1, 0], "further_charges_may_be_stable": true, "transition_levels": [{"charges": "+2/+1", "above_valence_band_eV": 2.9, "below_conduction_band_eV": 0.11, "kind": "shallow donor"}, {"charges": "+1/0", "above_valence_band_eV": 2.98, "below_conduction_band_eV": 0.03, "kind": "shallow donor"}], "formation_energy_with_fermi_level_at_valence_band_top_eV": {"+2": -5.39, "+1": -2.49, "0": 0.49}, "formation_energy_with_fermi_level_in_mid_gap_eV": -2.38, "growth_for_these_energies": {"favours_the_defect": "most", "chemical_potentials_from_elements_at_0_K_eV": {"Ti": -3.92, "Zn": -0.21}, "in_equilibrium_with": ["the phases into which the crystal would decompose, in its place", "solid In₂O₃ from the Materials Project", "solid ZnO from the Materials Project", "solid InO from Alexandria", "solid Zn₂Ti₃O₈ from the Materials Project"]}}, "ground_state": {"method": "r²SCAN", "program": "our DFT code", "energy_above_hull_meV_per_atom": 22, "magnetic_order": "none"}, "notes_on_the_results": {"notes": ["Aligned by the mean electrostatic potential, HSE06's valence-band top lies 0.96 eV below r²SCAN's, and its conduction-band bottom 0.29 eV above r²SCAN's, whose gap is 1.76 eV with the supercell's settings. Unless it is said below, a deep level stays put while those edges move, so its depth changes by that edge's shift.", "With r²SCAN, VASP also relaxed the states that are stable or nearly so in a larger supercell, of 175 atoms whose images lie 12.8 Å apart, and corrected them likewise. That changed their energies by −0.05 eV at +2 and −0.02 eV at +1 with the electron trapped. The results include those changes, while the structures and any other state's energy are the first cell's. Counting from the valence-band top, the first cell alone gave (+2/+1) at 2.89 eV; (+1/0) not settled.", "The level (+2/+1) is shallow: no deeper state of its electron was found by a search that began in PBEsol, and a hydrogen-like model with a calculated band mass of 0.23 free-electron masses binds it by roughly 0.11 eV. The level (+1/0) is shallow: no deeper state of its electron was found by a search that began in PBEsol, and a hydrogen-like model with a calculated band mass of 0.23 free-electron masses binds it by roughly 0.029 eV.", "At a charge of +2, it has 4 O at 1.86 Å, where Zn had 4 O at 1.99 Å.", "These energies put the crystal 22 meV per atom above its competing phases of other formulas, which is within the functional's error, so it is taken as level with them, which narrows the chemical potentials' range or fixes them.", "Where Ti has a partly filled d or f shell, its levels are less sure, since r²SCAN misplaces such a shell. No run was made at a negative charge, since the search stops where PBEsol shows no level of the defect's own for more electrons, so such a state isn't ruled out.", "O₂ is taken as no richer than at 1000 K and 1 bar, and all else is at 0 K. With the Fermi level less than 2.69 eV above the valence-band top its energy is below zero, so it would form until it had pushed the Fermi level back.", "The functionals r²SCAN, HSE06 and DD-RSH-CAM agree that this defect can turn positive (a donor level), and that it is stable at a charge of +2, +1 and 0. A level counts here however deep it is, and needn't dope the crystal. Further charges may be stable in each. Of the levels that can be compared, (+2/+1) differs most: r²SCAN, HSE06 and DD-RSH-CAM put it 96%, 96% and 84% of the way up their gaps, and differ by 12% of the gap. In r²SCAN and HSE06 it is taken as shallow, with a hydrogen-like model's depth. Levels that aren't settled in DD-RSH-CAM are left out of this comparison, and the functionals may differ more on those. These results aren't independent: each hybrid starts from r²SCAN's structures and spins and tries no other charge, and r²SCAN takes HSE06's band edges.", "Across a series of dopants on Zn's site in this crystal, r²SCAN, HSE06 and DD-RSH-CAM mostly agree on the trend of the levels that all three give as values. Among 15 dopants, 74 pairs of those levels have the same charges and lie at least 5% of the gap apart in some functional, and all three put 62 of these pairs in the same order. That leaves out any level that one of them doesn't settle, on which they may agree less. On whether a dopant can turn positive, negative, both or neither anywhere in the gap, they agree for 13 of the 15 whose stable charges all three give."]}, "run_times": {"this_property": ["Our DFT code, r²SCAN single point (7 atoms, 121 k-points): 4 s on 4 vCPUs (AMD EPYC).", "Our DFT code, HSE06 single point with band energies (7 atoms, 121 k-points, bands at 3 k-points): 31 s on 16 vCPUs (AMD EPYC).", "Our DFT code, r²SCAN single point with band energies (7 atoms, 432 k-points, bands at 4 k-points): 5 s on 4 vCPUs (AMD EPYC).", "Our DFT code, r²SCAN DFPT Γ-point phonons, permittivity and Born charges with their ground state (7 atoms, 256 k-points, further k-points of its own for the field's response): 15 s on 16 vCPUs (AMD EPYC).", "pydefect, finite-size charge corrections, 11 runs: 2 to 4 s each on 4 vCPUs (AMD EPYC), summing to 27 s.", "Its runs, timed or not, include those on the perfect crystal, and any on an element, but not those behind its hull of competing phases."]}}